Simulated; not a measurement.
{"what": "The passage of one In atom through monolayer 1H-MoTe₂ with one Mo vacancy.", "series": ["Metals through monolayer 1H-MoTe₂ with one Mo vacancy (the metal changes)", "In through openings in monolayer 1H-MoTe₂ (the opening changes)", "In through sheets with one metal vacancy (the sheet changes)"], "method": "Plane-wave PAW DFT in our DFT code, with a smooth cutoff about 450 eV, Gaussian smearing of 0.01 eV, a dipole correction and a search for lower electronic states at each minimum and top. Structures, and every value that names no other method, are from r²SCAN+rVV10 on Γ alone, at its own lattice constant. The values of HSE06+rVV10, rev-vdW-DF2, RPBE are single points at those structures, and not their own minima or saddles. HSE06's rVV10 has our DFT code's own fitted damping. RPBE has no dispersion. Each value under energies includes the change that r²SCAN+rVV10 gave on a Γ-centred 3×3 k-mesh. The periodic cell is neutral, with one guest, and the sheet free-standing, with no substrate, metal film or field. Energies are static, with no zero-point or thermal terms, and with collinear spin and no spin–orbit coupling.", "search": "The learned potential PET-MAD-S 1.6 proposed the structures: it dropped the atom on up to ten spots of each face (or of one, where they're alike) and put it at 16 random places in the sheet, all within 2.6 Å of the defect's middle, and relaxed 3 ways through, of which 1 had its minima relaxed in DFT. The minima and tops given here were then relaxed in r²SCAN+rVV10, with every atom free and the cell fixed, the tops by a climbing elastic band. The atom was also dropped into the widest channel in r²SCAN+rVV10 itself. The path is the lowest over all those hops, which may be joined through copies by symmetry. Hops that looked far lower than the highest weren't climbed. No path was tried on which the atom stays behind in place of one of the sheet's, so a lower route may exist.", "lab_check": "The barriers are unchecked, as we found no measured one for a metal's passage through a known opening. Against related measurements, mostly on supported sheets or bulk crystals, r²SCAN+rVV10 missed two of our marks. Taking a top under the free atom's energy plus 0.3 eV as passable, it gave 4 of 5 reported outcomes (3 of them inferred with DFT's help), but not the only one that was blocked, Au at bilayer silica. For K on graphene it gave a binding 46% (0.46 eV) stronger, and a height just over 7% lower, than those on graphite, against marks of 25% and 7%. It met our marks on 6 bond lengths in graphene's holes (1.2% off on average; 4 are EXAFS fits of N-doped carbon powders) and on adatoms' sites and magnetism (5 of 6 right, but not Co's site).", "known_errors": "The search can miss a lower path or minimum. A second one, with other random starts and twice the effort, moved 5 of 58 random cases' barriers by over 0.1 eV: one down by 0.4 eV (53%), and four up by 8 to 14%. Another learned potential led DFT to a barrier over 0.1 eV lower in 2 of 27 (by 4 to 5%), and to such a deeper minimum in 1 of 28 (by 7% of its binding). Cells about twice as large moved 10 barriers by 0.05 eV on average (1.5% of their mean, but 45% of the smallest), and their binding energies by up to 7%, though the cases that depend most on the k-mesh weren't among them. In 4 cases VASP, on the same structures, differed by up to 0.02 eV in the barrier (at most 8%) and up to 0.13 eV in the binding energy (29% of that one).", "definitions": "A minimum counts if the guest has pulled none of the sheet's atoms from its place and lies within 3.4 Å of the defect's axis, or else only where no other was found. A landing is the lowest such one that an atom dropped from that side relaxed into, which can lie within the sheet, or at which the proposed paths stopped at over 2.3 Å from the middle on that side, if the way from there has the same top. A barrier is the path's top over that landing, so it leaves out the energy to get away again afterwards. The binding energy is the free atom's and the empty sheet's, less that of the deepest minimum that counts, which needn't lie on the path. A height is over the sheet's middle plane, as that lies about the atom. The solid metal is tetragonal In.", "empty_sheet": {"cell": "Te42Mo20", "unstrained_lattice_constant_A": 3.54, "faces_are_alike": true, "widest_straight_channel_radius_to_the_nuclei_A": 2.06, "cell_moment_muB": {"r²SCAN+rVV10": 4.0, "HSE06+rVV10": 4.0, "rev-vdW-DF2": 4.0, "RPBE": 4.0}, "highest_filled_and_lowest_empty_level_from_the_upper_vacuum_eV": {"r²SCAN+rVV10": [-4.87, -4.43], "HSE06+rVV10": [-5.09, -4.28]}, "about": "This is the lowest form that was found from starts near the plain cut. One whose atoms have hopped to other sites could be lower.", "largest_move_as_the_opening_relaxed_A": 0.32}, "free_atom_moment_muB": {"r²SCAN+rVV10": 1.0, "HSE06+rVV10": 1.0, "rev-vdW-DF2": 1.0, "RPBE": 1.0}, "outcome": "A trap lies on the path, out of which the atom has to climb about 1.9 eV in r²SCAN+rVV10, more than the barrier from above. In r²SCAN+rVV10 the cell's moment is 3 μB at the upper landing and 1 at the top, so the barrier assumes that the spin changes freely on the way. In r²SCAN+rVV10 the opening holds the atom 2.4 eV more tightly than the perfect sheet does, so getting away costs more than passing.", "energies": {"barrier_from_above_eV": {"r²SCAN+rVV10": 0.41, "HSE06+rVV10": 0.51, "rev-vdW-DF2": 0.37, "RPBE": 0.44}, "binding_energy_eV": {"r²SCAN+rVV10": 3.63, "HSE06+rVV10": 4.03, "rev-vdW-DF2": 3.06, "RPBE": 2.41}, "top_over_the_free_atom_eV": {"r²SCAN+rVV10": -1.76, "HSE06+rVV10": -1.74, "rev-vdW-DF2": -1.72, "RPBE": -1.16}, "top_over_the_deepest_minimum_eV": {"r²SCAN+rVV10": 1.87, "HSE06+rVV10": 2.3, "rev-vdW-DF2": 1.34, "RPBE": 1.25}, "deepest_minimum_over_the_solid_metal_eV": {"r²SCAN+rVV10": -0.98}, "top_over_the_solid_metal_eV": {"r²SCAN+rVV10": 0.88}, "deepest_minimum_over_an_adatom_on_the_perfect_sheet_eV": {"r²SCAN+rVV10": -2.36, "HSE06+rVV10": -2.58, "rev-vdW-DF2": -1.9, "RPBE": -1.81}, "top_over_an_adatom_on_the_perfect_sheet_eV": {"r²SCAN+rVV10": -0.5, "HSE06+rVV10": -0.29, "rev-vdW-DF2": -0.56, "RPBE": -0.56}}, "agreement": {"barrier_from_above": "The 4 functionals span 0.14 eV (34% of r²SCAN+rVV10's value), and agree on the sign.", "binding_energy": "The 4 functionals span 1.62 eV (45% of r²SCAN+rVV10's value), and agree on the sign.", "top_over_the_free_atom": "The 4 functionals span 0.60 eV (34% of r²SCAN+rVV10's value), and agree on the sign."}, "landing_from_above": {"height_A": 3.99, "nearest_neighbours_A": {"Te": [3.11, 3.13, 3.13]}, "guest_hirshfeld_moment_muB": 0.03, "guest_bader_charge_e": 0.53, "largest_move_of_a_sheet_atom_A": 0.59, "cell_moment_muB": {"r²SCAN+rVV10": 3.0, "HSE06+rVV10": 3.0, "rev-vdW-DF2": 3.0, "RPBE": 3.0}, "highest_filled_and_lowest_empty_level_from_the_upper_vacuum_eV": {"r²SCAN+rVV10": [-4.66, -4.29], "HSE06+rVV10": [-4.9, -4.24]}}, "deepest_minimum": {"height_A": -0.0, "nearest_neighbours_A": {"Te": [2.9, 2.91, 2.91, 2.91, 2.91, 2.91]}, "guest_hirshfeld_moment_muB": 0.04, "guest_bader_charge_e": 0.87, "largest_move_of_a_sheet_atom_A": 0.48, "cell_moment_muB": {"r²SCAN+rVV10": 3.0, "HSE06+rVV10": 3.0, "rev-vdW-DF2": 1.0, "RPBE": 3.0}, "highest_filled_and_lowest_empty_level_from_the_upper_vacuum_eV": {"r²SCAN+rVV10": [-5.0, -4.48], "HSE06+rVV10": [-5.22, -4.39]}}, "top_of_the_path": {"height_A": 3.25, "nearest_neighbours_A": {"Te": [2.86, 2.87, 2.87]}, "guest_hirshfeld_moment_muB": 0.02, "guest_bader_charge_e": 0.5, "largest_move_of_a_sheet_atom_A": 0.8, "cell_moment_muB": {"r²SCAN+rVV10": 1.0, "HSE06+rVV10": 1.0, "rev-vdW-DF2": 1.0, "RPBE": 1.0}, "highest_filled_and_lowest_empty_level_from_the_upper_vacuum_eV": {"r²SCAN+rVV10": [-4.79, -4.49], "HSE06+rVV10": [-5.07, -4.52]}, "energy_of_bending_the_sheet_alone_eV": 1.07}, "path": {"about": "From above to below, in r²SCAN+rVV10, without the finer mesh. Energies count from the landing from above, and the images' include the smearing's entropy.", "steps": [{"minimum_eV": 0.0, "height_A": 3.99, "nearest_neighbours_A": {"Te": [3.11, 3.13, 3.13]}}, {"hop": "climbed", "top_eV": 0.42, "images_height_A": [3.99, 3.75, 3.25, 2.41, 1.71, 0.91, 0.35, -0.0], "images_eV": [0.0, 0.12, 0.42, 0.15, -0.25, -0.91, -1.37, -1.5], "images_cell_moment_muB": [3.0, 3.0, 1.0, 1.0, 3.0, 3.0, 3.0, 3.0]}, {"minimum_eV": -1.5, "height_A": -0.0, "nearest_neighbours_A": {"Te": [2.9, 2.91, 2.91, 2.91, 2.91, 2.91]}}, {"hop": "a copy of another by symmetry", "top_eV": 0.42, "images_height_A": [0.0, -0.35, -0.91, -1.71, -2.41, -3.25, -3.75, -3.99], "images_eV": [-1.5, -1.37, -0.91, -0.25, 0.15, 0.42, 0.12, 0.0], "images_cell_moment_muB": [3.0, 3.0, 3.0, 3.0, 1.0, 1.0, 3.0, 3.0]}, {"minimum_eV": 0.0, "height_A": -3.99, "nearest_neighbours_A": {"Te": [3.11, 3.13, 3.13]}}], "crosses_this_far_from_the_axis_A": 0.0}, "structures": {"about": "Cartesian positions in Å, from r²SCAN+rVV10, of the guest and of 24 of the sheet's atoms about its way.", "cell": [[15.928, 3.065, 0.0], [-10.619, 12.261, 0.0], [0.0, 0.0, 18.0]], "empty": ["Te 1.80 -1.00 1.67", "Te 1.80 -1.00 -1.67", "Mo -1.86 3.22 0.00", "Te 0.00 1.91 1.51", "Te 0.00 1.90 -1.51", "Te -1.76 5.14 1.86", "Te -1.76 5.14 -1.86", "Mo 3.71 -0.03 0.00", "Mo 1.85 3.23 0.00", "Te 3.54 2.03 1.79", "Te 3.54 2.03 -1.79", "Te -3.57 -4.09 1.83", "Te -3.57 -4.09 -1.83", "Mo -1.83 -3.14 0.00", "Te 0.00 -4.06 1.80", "Te 0.00 -4.06 -1.80", "Mo -3.72 -0.03 0.00", "Te -1.80 -1.00 1.67", "Te -1.80 -1.00 -1.67", "Te -3.55 2.03 1.79", "Te -3.55 2.03 -1.79", "Mo 1.83 -3.14 0.00", "Te 3.58 -4.09 1.83", "Te 3.57 -4.09 -1.83"], "landing_from_above": ["In -0.01 -0.06 4.02", "Te 1.78 -1.01 1.63", "Te 1.78 -1.03 -1.72", "Mo -1.79 3.17 0.06", "Te 0.00 2.27 1.97", "Te 0.00 1.86 -1.47", "Te -1.78 5.18 1.85", "Te -1.76 5.12 -1.80", "Mo 3.67 -0.01 0.01", "Mo 1.80 3.16 0.06", "Te 3.55 2.04 1.82", "Te 3.50 2.04 -1.76", "Te -3.56 -4.09 1.80", "Te -3.57 -4.11 -1.85", "Mo -1.80 -3.17 -0.04", "Te 0.00 -4.08 1.78", "Te 0.00 -4.10 -1.84", "Mo -3.69 -0.03 0.01", "Te -1.77 -1.00 1.61", "Te -1.79 -1.03 -1.73", "Te -3.55 2.03 1.80", "Te -3.50 2.04 -1.76", "Mo 1.80 -3.16 -0.04", "Te 3.56 -4.10 1.80", "Te 3.57 -4.11 -1.84"], "deepest_minimum": ["In 0.00 0.00 0.00", "Te 1.97 -1.13 1.82", "Te 1.97 -1.13 -1.82", "Mo -1.83 3.25 0.00", "Te 0.00 2.27 1.82", "Te 0.00 2.27 -1.82", "Te -1.79 5.19 1.85", "Te -1.79 5.19 -1.85", "Mo 3.73 -0.04 0.00", "Mo 1.82 3.25 0.00", "Te 3.52 2.04 1.77", "Te 3.52 2.04 -1.77", "Te -3.59 -4.14 1.84", "Te -3.59 -4.14 -1.84", "Mo -1.89 -3.21 0.00", "Te 0.01 -4.07 1.77", "Te 0.01 -4.07 -1.77", "Mo -3.73 -0.05 0.00", "Te -1.96 -1.13 1.82", "Te -1.96 -1.13 -1.82", "Te -3.52 2.02 1.77", "Te -3.52 2.02 -1.77", "Mo 1.91 -3.20 0.00", "Te 3.61 -4.15 1.85", "Te 3.61 -4.15 -1.84"], "top_of_the_path": ["In -0.02 -0.01 3.43", "Te 2.17 -1.23 2.03", "Te 1.65 -0.91 -1.45", "Mo -1.80 3.12 0.04", "Te 0.01 2.50 2.04", "Te 0.03 1.87 -1.44", "Te -1.81 5.19 1.79", "Te -1.77 5.09 -1.82", "Mo 3.67 0.05 0.09", "Mo 1.87 3.16 0.09", "Te 3.60 2.09 1.88", "Te 3.51 2.04 -1.76", "Te -3.61 -4.17 1.77", "Te -3.56 -4.12 -1.86", "Mo -1.84 -3.18 -0.01", "Te -0.01 -4.09 1.80", "Te 0.02 -4.03 -1.80", "Mo -3.67 -0.01 -0.01", "Te -2.13 -1.23 1.92", "Te -1.83 -1.06 -1.65", "Te -3.56 2.03 1.81", "Te -3.49 2.02 -1.80", "Mo 1.82 -3.12 0.04", "Te 3.60 -4.17 1.79", "Te 3.54 -4.08 -1.82"]}, "run_times": ["relaxation with r²SCAN+rVV10 in our DFT code (3 atoms): 9 s on 8 vCPUs (AMD EPYC).", "starting structures, relaxed by the learned potential PET-MAD-S 1.6 (62 atoms): 40 s on 4 vCPUs (AMD EPYC).", "r²SCAN+rVV10 relaxations in our DFT code, with searches for lower electronic states, 27 runs (62 to 63 atoms): 270 to 2,123 s each on 16 vCPUs (AMD EPYC, Intel Xeon).", "a search for resting places and paths, by the learned potential PET-MAD-S 1.6 (63 atoms): 246 s on 8 vCPUs (AMD EPYC).", "r²SCAN+rVV10 climbing elastic band in our DFT code, with a search for lower electronic states at its top (63 atoms): 2,413 s on 16 vCPUs (Intel Xeon).", "single points in our DFT code, with searches for lower electronic states, by r²SCAN+rVV10, rev-vdW-DF2, RPBE, 5 runs (1 to 63 atoms): 237 to 2,296 s each on 16 vCPUs (AMD EPYC, Intel Xeon).", "HSE06+rVV10 single point in our DFT code, started from r²SCAN+rVV10's, with searches for lower electronic states, 4 runs (1 to 63 atoms): 30 to 110 s each on one H100.", "single points in our DFT code, with searches for lower electronic states, by r²SCAN+rVV10 (62 atoms): 427 s on 16 vCPUs (Intel Xeon).", "HSE06+rVV10 single point in our DFT code, started from r²SCAN+rVV10's, with searches for lower electronic states (62 atoms): 86 s on one H200.", "r²SCAN+rVV10 relaxation of the solid metal in our DFT code (1 atoms): 17 s on 8 vCPUs (AMD EPYC)."]}